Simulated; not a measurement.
{"formula": "HfCu2P2", "space_group": "P-3m1", "property": "Seebeck coefficient against doping and temperature", "of": {"carriers": "electrons"}, "method": {"name": "Boltzmann equation at a constant relaxation time, on r²SCAN's bands with spin–orbit coupling", "program": "The DFT code and BoltzTraP2 26.3.1", "known_error": "In our tests on six undoped semimetals at 300 K, it had the wrong sign in four, and missed the measured coefficients by 9 to 177 μV/K. In later tests with the DFT code on ScAs and WSi₂, whose bands overlap by over 1 eV, it had the right signs, and missed their small coefficients by up to 7 μV/K. Our only test on a doped crystal whose bands overlap by over 0.1 eV in r²SCAN was Cu₃SbSe₄, which is really a semiconductor, and there it missed measured coefficients by up to 340 μV/K."}, "notes": ["Each mass is that of one parabolic band with as many electrons and the same conductivity or Seebeck coefficient. Those are of the electrons alone, and count the undoped crystal's own among them.", "The values without an axis are for grains of all orientations side by side.", "While one sign of carrier conducts, the coefficient depends on how the relaxation time changes with energy, and not on its length. The second set of values has scattering in proportion to the density of states, which in doped crystals missed measurements by more, nearly always falling short, and sometimes had the wrong sign. Among undoped semimetals it had the measured sign in CoSi, NbP, NbAs, TaAs and ScAs, but on r²SCAN's bands not in Fe₂VAl.", "Doping only moves the Fermi level in the static crystal's bands, which is crude at 10²¹ per cm³. Phonon drag and polarons are left out, and whether the crystal can be so doped or so heated isn't calculated."], "caution": "Some of these results are doubtful; see the notes after them.", "values": {"net_doping_per_cm3": [1e+18, 1e+19, 1e+20, 1e+21], "seebeck_coefficient_microvolt_per_K": {"300 K": [-3, -3, -3, -5], "600 K": [-4, -4, -5, -10], "900 K": [-4, -4, -5, -15]}, "seebeck_coefficient_with_scattering_by_density_of_states_microvolt_per_K": {"300 K": [2, 2, 2, 6], "600 K": [6, 6, 6, 11], "900 K": [12, 12, 12, 16]}, "seebeck_coefficient_by_axis_microvolt_per_K": {"a": {"300 K": [1, 1, 0, -6], "600 K": [3, 3, 2, -11], "900 K": [6, 5, 3, -15]}, "c": {"300 K": [-9, -9, -8, -4], "600 K": [-15, -15, -14, -9], "900 K": [-18, -18, -18, -15]}}, "conductivity_over_relaxation_time_1e18_per_ohm_m_s": {"300 K": [130, 130, 130, 140], "600 K": [130, 130, 130, 140], "900 K": [140, 140, 140, 150]}, "conductivity_over_relaxation_time_by_axis_1e18_per_ohm_m_s": {"a": {"300 K": [110, 110, 110, 120], "600 K": [120, 120, 120, 120], "900 K": [120, 120, 120, 130]}, "c": {"300 K": [160, 160, 170, 190], "600 K": [160, 160, 170, 180], "900 K": [160, 160, 170, 180]}}, "undoped_seebeck_coefficient_microvolt_per_K": {"300 K": -3, "600 K": -4, "900 K": -4}, "undoped_seebeck_coefficient_with_scattering_by_density_of_states_microvolt_per_K": {"300 K": 2, "600 K": 6, "900 K": 12}, "undoped_seebeck_coefficient_by_axis_microvolt_per_K": {"a": {"300 K": 1, "600 K": 3, "900 K": 6}, "c": {"300 K": -9, "600 K": -15, "900 K": -18}}, "undoped_conductivity_over_relaxation_time_1e18_per_ohm_m_s": {"300 K": 130, "600 K": 130, "900 K": 140}, "undoped_conductivity_over_relaxation_time_by_axis_1e18_per_ohm_m_s": {"a": {"300 K": 110, "600 K": 120, "900 K": 120}, "c": {"300 K": 160, "600 K": 160, "900 K": 160}}, "undoped_carriers_of_each_sign_per_cm3": {"300 K": 6.2e+20, "600 K": 6.5e+20, "900 K": 7.1e+20}, "fermi_level_above_the_conduction_band_bottom_eV": {"300 K": [0.31, 0.32, 0.33, 0.46], "600 K": [0.31, 0.31, 0.33, 0.45], "900 K": [0.31, 0.31, 0.32, 0.44]}, "conductivity_mass_in_electron_masses": {"300 K": [0.27, 0.27, 0.28, 0.35], "600 K": [0.29, 0.29, 0.29, 0.37], "900 K": [0.31, 0.31, 0.32, 0.38]}, "seebeck_mass_in_electron_masses": {"300 K": [0.7, 0.7, 0.71, 0.78], "600 K": [0.72, 0.72, 0.73, 0.81], "900 K": [0.77, 0.77, 0.77, 0.87]}, "highest_power_factor_over_relaxation_time_1e10_W_per_m_K2_s": {"300 K": 0.37, "600 K": 1.5, "900 K": 3.4}, "doping_at_that_power_factor_per_cm3": {"300 K": 9e+20, "600 K": 1e+21, "900 K": 1e+21}, "seebeck_coefficient_at_that_power_factor_microvolt_per_K": {"300 K": -5, "600 K": -10, "900 K": -15}, "overlap_of_these_bands_eV": 0.86}, "structure": {"cell": {"a": 3.782, "c": 6.134}, "sites": [["Hf", "1a", 0, 0, 0], ["Cu", "2d", "1/3", "2/3", 0.3646], ["P", "2d", "1/3", "2/3", 0.7527]], "relaxed_in": "r²SCAN", "starting_structure": "a calculated one from the Materials Project"}, "ground_state": {"method": "r²SCAN", "program": "dft", "energy_above_hull_meV_per_atom": 0, "magnetic_order": "none"}, "notes_on_the_results": {"notes": ["The undoped crystal's own electrons and holes change the coefficient by 10 μV/K or more up to 10²¹ per cm³ at 300 K, up to 10²¹ at 600 K and up to 10²¹ at 900 K, and the second set's often at heavier doping and lower temperature too. Those values hang on the overlap, and on giving electrons and holes the same relaxation time. r²SCAN can close a real gap.", "The bands have an overlap of 0.86 eV, against an overlap of 0.80 eV without spin–orbit coupling. A narrow gap or an overlap can change much with the method, and these results with it.", "Within 0.3 eV of their bottom, the conduction bands have minima at L (3 valleys). Valleys with a barrier of under 15 meV between them count as one.", "BoltzTraP2 interpolated the bands from 568 k-points that symmetry leaves distinct, and misses further points in and around the overlap by about 10 meV.", "If the real crystal has a gap, even HSE06 may leave it too narrow or closed, since the structure was relaxed without one, which can move the bonds that set it.", "The undoped values hang on the overlap, and the coefficient above all on the assumption that electrons and holes have the same relaxation time. At 300, 600 and 900 K the two sets disagree even in its sign, so the bands alone don't settle it.", "The highest power factor is sought among the dopings of 10¹⁷ to 10²¹ per cm³ that give the coefficient the carriers' own sign, and leave the Fermi level within 0.5 eV of the overlap. At 600 and 900 K it is still rising at one of those limits. At 300, 600 and 900 K its coefficient is under 100 μV/K in size, so the carriers' own conduction of heat would leave a poor thermoelectric."]}, "run_times": {"this_property": ["r²SCAN+SOC single point with band energies, 3 runs (5 atoms, 847 k-points): from 10 s (bands at 72 k-points) to 22 s (bands at 250 k-points) on 16 vCPUs (AMD EPYC), summing to 51 s.", "BoltzTraP2, band interpolation and Boltzmann transport (5 atoms, 6 bands, 568 irreducible k-points): 10 s on 4 vCPUs (AMD EPYC).", "BoltzTraP2, band interpolation and search for valleys (5 atoms, 6 bands, 568 irreducible k-points): 7 s on 4 vCPUs (AMD EPYC).", "Together these used 15 vCPU-minutes."]}}